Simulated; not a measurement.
{"formula": "C11H9N5OS", "space_group": "P-1", "property": "orbital make-up of the electronic states", "method": {"name": "r²SCAN+rVV10, with Löwdin's projections of the states", "program": "our DFT code", "known_error": "In our tests on 61 crystals, our DFT code and VASP agreed within 0.05 eV on a centre and 1 point on a share nine times in ten, but another choice of orbitals often changes a share by 10 to 60% of itself, and typically moves a centre by 0.1 eV, or by 0.3 for an early metal's d and 0.7 for a metal's p."}, "notes": ["Our DFT code projects the states on free atoms' orbitals, made orthogonal by Löwdin's method, and our own script averages over energy, so counts and shares are approximate.", "A shell's centre is the mean energy of the middle 80% of its filled states, over all its element's atoms, and its marks are the means around their 10% and 90% points. Its count includes its share of the bonds, so a formally empty shell has one too.", "Energies are from the valence-band top, and states are counted down to −12 eV. A shell may have gaps between its marks, so its centre is a mean and needn't be a level. Weight in a distant band can pull a mark far out, and the centre too.", "The shares of the highest filled and the lowest empty state are means over any states that are degenerate with them. Those within 0.3 eV can differ, since a flatter band nearby can outweigh that state.", "The rest of the states lies in shells that aren't named, such as most elements' outer s, or in no orbital, as between the atoms.", "The remaining notes are on the crystal's structure and ground state.", "In a crystal of molecules, the gap in r²SCAN+rVV10 was typically 35 to 45% narrower than by G₀W₀ in our tests."], "caution": "Some of these results are doubtful; see the notes after them.", "structure": {"cell": {"a": 7.825, "b": 8.652, "c": 8.683, "alpha": 106.67, "beta": 97.22, "gamma": 95.15}, "sites": [["C", "2i", 0.0005, 0.3762, 0.2942], ["C", "2i", 0.0232, 0.7873, 0.7973], ["C", "2i", 0.0755, 0.5104, 0.7673], ["C", "2i", 0.1211, 0.8362, 0.9524], ["C", "2i", 0.1761, 0.5595, 0.9222], ["C", "2i", 0.1967, 0.7234, 0.0148], ["C", "2i", 0.2631, 0.4441, 0.9864], ["C", "2i", 0.2884, 0.0376, 0.4586], ["C", "2i", 0.3458, 0.4632, 0.142], ["C", "2i", 0.4201, 0.2204, 0.3688], ["C", "2i", 0.4803, 0.7193, 0.7413], ["H", "2i", 0.0297, 0.123, 0.2532], ["H", "2i", 0.054, 0.3827, 0.6971], ["H", "2i", 0.0791, 0.4155, 0.4141], ["H", "2i", 0.143, 0.9635, 1.0232], ["H", "2i", 0.2745, 0.7635, 0.1348], ["H", "2i", 0.279, 0.219, 0.6846], ["H", "2i", 0.3621, 0.561, 0.2545], ["H", "2i", 0.3929, 0.6105, 0.6687], ["H", "2i", 0.4049, 0.8127, 0.8006], ["O", "2i", 0.3613, 0.0592, 0.3282], ["N", "2i", 0.2839, 0.2929, 0.8926], ["N", "2i", 0.3043, 0.1875, 0.5639], ["N", "2i", 0.3741, 0.2191, 0.9799], ["N", "2i", 0.3881, 0.3022, 0.509], ["N", "2i", 0.4116, 0.3225, 0.1313], ["S", "2i", 0.2046, 0.8609, 0.4699]], "relaxed_in": "r²SCAN+rVV10", "starting_structure": "a measured one from the Crystallography Open Database"}, "values": {"filled_shells": {"C 2p": {"electrons_per_atom": 2.7, "centre_eV": -5.26, "lower_mark_eV": -10.1, "upper_mark_eV": -1.2}, "H 1s": {"electrons_per_atom": 0.7, "centre_eV": -6.28, "lower_mark_eV": -10.1, "upper_mark_eV": -3.1}, "O 2p": {"electrons_per_atom": 4.3, "centre_eV": -6.58, "lower_mark_eV": -11.4, "upper_mark_eV": -3.6}, "N 2p": {"electrons_per_atom": 3.2, "centre_eV": -5.34, "lower_mark_eV": -10.9, "upper_mark_eV": -1.7}, "S 3p": {"electrons_per_atom": 4.3, "centre_eV": -1.33, "lower_mark_eV": -5.0, "upper_mark_eV": -0.1}}, "shares_within_0.3_eV_of_the_valence_band_top_percent": {"S 3p": 54, "C 2p": 27, "N 2p": 15, "O 2p": 2, "the rest": 2}, "shares_within_0.3_eV_of_the_conduction_band_bottom_percent": {"C 2p": 58, "N 2p": 25, "O 2p": 6, "S 3p": 3, "H 1s": 2, "the rest": 6}, "shares_of_the_highest_filled_state_percent": {"S 3p": 48, "C 2p": 34, "N 2p": 14, "O 2p": 2, "the rest": 2}, "shares_of_the_lowest_empty_state_percent": {"C 2p": 58, "N 2p": 25, "O 2p": 7, "H 1s": 3, "S 3p": 2, "the rest": 6}}, "ground_state": {"method": "r²SCAN+rVV10", "program": "our DFT code", "energy_above_hull_meV_per_atom": 286, "magnetic_order": "none"}, "notes_on_the_results": {"notes": ["What a shell has below the lowest energy that is counted, as in the 2s bands of N, O and F, is left out, so its count can be short. That limit may run through a band here, so the marks and centres of C 2p, H 1s, O 2p and N 2p may depend on it.", "The remaining notes are on the crystal's structure and ground state.", "Its volume ends 6% smaller than in the measured structure from which it began. The calculation leaves out thermal and zero-point expansion."]}, "run_times": {"this_property": ["Our DFT code, r²SCAN+rVV10 single point with density of states (54 atoms, 36 k-points, 392-point k-mesh for the density of states): 2.0 min on 16 vCPUs (Intel Xeon)."]}}